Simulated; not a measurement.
{"formula": "C30H26MnN4O4S2", "space_group": "P-1", "property": "refractive index and optical absorption", "method": {"name": "r²SCAN+rVV10 by independent particles, moved to HSE06's gap, without excitons, local fields, phonons or spin–orbit coupling", "program": "dft", "known_error": "We have no test on magnets, and in our tests on 54 other crystals with direct gaps over 1.2 eV, it missed the refractive index measured below the gap by 3% on average."}, "notes": ["The onsets share the error of HSE06's gap. In our tests on eight chalcogenides of divalent manganese, HSE06 missed the measured gap by 0.3 eV on average, and was about 1 eV too narrow in the one oxide.", "Coordinates of k are in the reciprocal axes of the conventional cell.", "The remaining notes are on the crystal's structure and ground state.", "Without a U, the gap in r²SCAN+rVV10 of a compound with moments on an open d shell can be several times too narrow.", "r²SCAN+rVV10 can choose the wrong magnetic order, or give one to a crystal that really has none."], "caution": "Some of these results are doubtful; see the notes after them.", "structure": {"cell": {"a": 8.921, "b": 9.02, "c": 9.305, "alpha": 88.82, "beta": 82.21, "gamma": 65.54}, "sites": [["N", "2i", 0.0197, 0.8127, 0.8552], ["N", "2i", 0.4864, 0.0162, 0.7406], ["H", "2i", 0.0151, 0.2328, 0.7425], ["H", "2i", 0.1684, 0.5867, 0.2055], ["H", "2i", 0.1636, 0.7239, 0.3449], ["H", "2i", 0.1388, 0.9082, 0.6073], ["H", "2i", 0.2066, 0.0657, 0.4111], ["H", "2i", 0.204, 0.3366, 0.0522], ["H", "2i", 0.2805, 0.2805, 0.6329], ["H", "2i", 0.2754, 0.4965, 0.8567], ["H", "2i", 0.2789, 0.1348, 0.2191], ["H", "2i", 0.3493, 0.4347, 0.4356], ["H", "2i", 0.3559, 0.6587, 0.6858], ["H", "2i", 0.363, 0.0457, 0.7756], ["H", "2i", 0.4295, 0.5684, 0.2337], ["Mn", "1a", 0, 0, 0], ["C", "2i", 0.0181, 0.7259, 0.7629], ["C", "2i", 0.1203, 0.714, 0.2427], ["C", "2i", 0.2655, 0.866, 0.5533], ["C", "2i", 0.3036, 0.954, 0.4413], ["C", "2i", 0.3346, 0.7602, 0.0883], ["C", "2i", 0.3325, 0.3122, 0.0132], ["C", "2i", 0.3685, 0.853, 0.9717], ["C", "2i", 0.3722, 0.3999, 0.9048], ["C", "2i", 0.3887, 0.7254, 0.5982], ["C", "2i", 0.4078, 0.2386, 0.5801], ["C", "2i", 0.4106, 0.1017, 0.1889], ["C", "2i", 0.4479, 0.3259, 0.4685], ["C", "2i", 0.4596, 0.637, 0.1464], ["C", "2i", 0.4594, 0.1868, 0.0778], ["C", "2i", 0.4677, 0.9002, 0.3737], ["O", "2i", 0.1684, 0.8071, 0.1344], ["O", "2i", 0.2498, 0.9668, 0.9171], ["S", "2i", 0.0113, 0.6101, 0.6358]], "relaxed_in": "r²SCAN+rVV10", "starting_structure": "a measured one from the Crystallography Open Database"}, "values": {"refractive_index_at_long_wavelengths": 1.86, "electronic_permittivity": 3.45, "refractive_index_at_589_nm": 1.94, "refractive_index_at_589_nm_by_polarisation": {"at 41° from b": 1.73, "at 35° from a": 1.9, "at 43° from c": 2.17}, "birefringence_at_long_wavelengths": 0.349, "birefringence_at_589_nm": 0.447, "abbe_number": null, "onset_of_direct_absorption_at_1_per_μm_eV": 3.26, "onset_above_band_gap_eV": 0.85, "onset_of_direct_absorption_at_10_per_μm_eV": 3.4, "direct_absorption_at_589_nm_per_μm": 0, "efficiency_of_an_ideal_solar_cell_0.5_μm_thick_by_direct_absorption_percent": 2.9}, "ground_state": {"method": "r²SCAN+rVV10", "program": "dft", "energy_above_hull_meV_per_atom": 223, "magnetic_order": "ferromagnetic", "kind_of_order_is_decided_in_this_method": false}, "notes_on_the_results": {"notes": ["Every transition is moved up by 1.47 eV, which makes the least direct gap 2.51 eV, as in HSE06. The band gap in HSE06 is 2.41 eV, and without a phonon or the flip of a spin nothing is absorbed between the two.", "The transition across r²SCAN+rVV10's least direct gap, at the zone-boundary point k = (0, 0, 0.5), is forbidden or nearly so: its Kane energy 2|p|²/m is under 0.01 eV. The first transition at that point whose mean Kane energy is 1 eV or more lies 1.33 eV higher.", "Direct absorption that is under 1 per μm, but can still matter in a thick piece, begins at the least direct gap of 2.51 eV.", "Some polarisation reaches 1 per μm at 2.53 eV, but from 2.60 to 3.24 eV none does, and only at 3.51 eV do they all. The first polarisation lies at 12° from a and the last at 48° from b, 70° apart. In between, the strongest absorption falls back to 0.00 per μm, at 2.94 eV.", "Up to 10 eV, the mean ε₂, smoothed by 0.1 eV, has peaks of 2.4 at 3.9 eV, 2.2 at 4.8 eV, 4.0 at 6.5 eV and 3.8 at 7.3 eV.", "The mean index rises by 0.0838 from 656 to 486 nm, for an Abbe number of 11.2, which doesn't count, since the crystal absorbs at or near those wavelengths.", "Sunlight (AM1.5G) offers 7.4 mA/cm² above the band gap of 2.41 eV, of which a film 500 nm thick on a mirror, with no reflection at its front, absorbs 1.5 by direct transitions. With only the radiative loss of a perfect absorber with that gap, a film's efficiency would be 2.9%. That is as uncertain as the absorption near the edge.", "The shift exceeds the gap that it corrects, so the strength of the absorption near the edge is uncertain. Where that absorption is strong, the index is uncertain too, even at long wavelengths. In a magnet one shift for all transitions is crude, and those within an ion's own shell, which colour many such crystals, are missing.", "A weaker band lies below the main absorption, and the onset at 1 per μm may be either's.", "The remaining notes are on the crystal's structure and ground state.", "Its volume ends 5% smaller than in the measured structure from which it began. The calculation leaves out thermal and zero-point expansion.", "The magnetic order is undecided, since the lowest states are too close to rank with confidence. The spins lie 8.9 Å or more apart and hardly couple, so they would be paramagnetic at all but the lowest temperatures."]}, "run_times": {"this_property": ["HSE06 single point with band energies (67 atoms, 18 k-points, bands at 6 k-points, spin-polarised): 1.9 min on 32 vCPUs (Intel Xeon).", "r²SCAN+rVV10 single point with independent-particle optics (67 atoms, 64 k-points, 279 bands, k·p interpolation between the k-points, spin-polarised): 5.8 min on 16 vCPUs (Intel Xeon).", "r²SCAN+rVV10 single point with independent-particle optics, with its SCF unconverged (67 atoms, 64 k-points, 1 k-point for the optics, 85 empty bands, spin-polarised): 14 min on 16 vCPUs (Intel Xeon).", "r²SCAN+rVV10 single point with independent-particle optics (67 atoms, 64 k-points, 1 k-point for the optics, 85 empty bands, spin-polarised): 3.6 min on 16 vCPUs (Intel Xeon).", "Together these used 7.2 vCPU-hours."]}}